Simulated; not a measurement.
{"formula": "C13H9CoN5O5", "space_group": "C2/c", "property": "Bader charges", "method": {"name": "r²SCAN+rVV10, with Bader's analysis of the density", "program": "our DFT code", "known_error": "In our tests on over 100 crystals, our DFT code's and VASP's mean charges of an element differed by 0.01 e in the median, and by about 0.3 e at most, in perchlorates, where our DFT code's match a calculation with all the electrons."}, "notes": ["Sites are numbered by element in the order of the structure's list, and are given only where an element's atoms differ by 0.05 e or more.", "A Bader charge is not an oxidation state: in a salt it's usually smaller, and in an alloy it also counts how the atoms share the space.", "Our own script averages the atoms' charges, and gives any maximum of the density on a bond between two like atoms of a non-metal or metalloid to those atoms.", "The remaining notes are on the crystal's structure and ground state.", "Without a U, the gap in r²SCAN+rVV10 of a compound with moments on an open d shell can be several times too narrow.", "r²SCAN+rVV10 can choose the wrong magnetic order, or give one to a crystal that really has none."], "caution": "The crystal's structure or ground state is in some doubt; see the notes after the results.", "values": {"mean_charges_e": {"Co": 1.43, "C": 0.47, "O": -0.86, "N": -0.89, "H": 0.13}, "charges_of_unlike_sites_e": {"C1": 1.75, "C2": -0.01, "C3": 0.01, "C4": 0.01, "C5": 0.36, "C6": 0.32, "C7": 0.44, "C8": 1.07, "O1": -0.69, "O2": -1.26, "O3": -0.54, "N1": 0.91, "N2": -1.3, "N3": -1.37, "H1": 0.08, "H2": 0.15, "H3": 0.09, "H4": 0.11, "H5": 0.17}, "mean_basin_volumes_Å3": {"Co": 9.3, "C": 9.4, "O": 14.4, "N": 10.5, "H": 5.6}}, "structure": {"cell": {"a": 12.347, "b": 13.637, "c": 7.371, "beta": 94.43}, "sites": [["Co", "4a", 0, 0, 0], ["C", "4e", 0, 0.1752, 0.25], ["C", "4e", 0, 0.2853, 0.25], ["C", "4e", 0, 0.4888, 0.25], ["C", "8f", 0.0812, 0.3355, 0.1676], ["C", "8f", 0.0839, 0.4374, 0.1768], ["C", "8f", 0.1785, 0.409, 0.5934], ["C", "8f", 0.2204, 0.1096, 0.4587], ["C", "8f", 0.2299, 0.0473, 0.9241], ["O", "4e", 0, 0.9176, 0.25], ["O", "8f", 0.0375, 0.1337, 0.1159], ["O", "8f", 0.0873, 0.2214, 0.7464], ["N", "4e", 0, 0.822, 0.25], ["N", "8f", 0.1638, 0.023, 0.4686], ["N", "8f", 0.1723, 0.4903, 0.1146], ["H", "4e", 0, 0.568, 0.25], ["H", "8f", 0.1123, 0.3602, 0.6145], ["H", "8f", 0.1417, 0.294, 0.1018], ["H", "8f", 0.1847, 0.1786, 0.4928], ["H", "8f", 0.2078, 0.1234, 0.9092]], "relaxed_in": "r²SCAN+rVV10", "starting_structure": "a measured one from the Crystallography Open Database"}, "ground_state": {"method": "r²SCAN+rVV10", "program": "our DFT code", "energy_above_hull_meV_per_atom": 321, "magnetic_order": "ferromagnetic", "kind_of_order_is_decided_in_this_method": false}, "notes_on_the_results": {"notes": ["The remaining notes are on the crystal's structure and ground state.", "The magnetic order is undecided, since the lowest states are too close to rank with confidence."]}, "run_times": {"this_property": ["Our DFT code, r²SCAN+rVV10 single point with Bader charges (66 atoms, 64 k-points, spin-polarised): 2.7 min on 16 vCPUs (AMD EPYC)."]}}